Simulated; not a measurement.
{"molecule": "tBuCHO", "what": "The cross section and rate for the ionisation of 2,2-dimethylpropanal by electrons, with its polarisability, in the gas", "formula": "C5H10O", "smiles": "CC(C)(C)C=O", "about": "Each species is calculated as one molecule in vacuum, in its lowest form found. Molecules are chosen to fill series, and some have never been made.", "series": ["The ions of aldehydes and ketones, in the gas"], "method": {"structure": "The lowest form found of the neutral, a singlet, from starts that the learned potential OrbMol-v2 proposed. It was relaxed in ωB97X-D3(BJ), in PySCF.", "cross_section": "The binary-encounter-Bethe (BEB) model of Kim and Rudd (Phys. Rev. A 50, 3954), a formula with no fitted constant, on the binding and kinetic energies of Hartree–Fock orbitals from PySCF 2.15.1. Those are in def2-TZVP. The level with the largest share (98%) of the orbital that ωB97X-D3(BJ)'s ion lacks is moved to ωB97M-V's vertical ionisation energy, as is any that lies above that, and the others keep Hartree–Fock's energies, which are often too deep. The rates depend strongly on those levels, so they're rougher than the peak. It's the total over all the ions that a collision gives, but leaves out excitation followed by autoionisation. Orbitals of like energies are listed together.", "on_G₀W₀'s_levels": "The same sum, on ωB97X-D3(BJ)'s orbitals in that basis, with their binding energies from PySCF's G₀W₀ (density-fitted, by analytic continuation), and with no level moved. Each estimates a band of the photoelectron spectrum, without spin–orbit coupling, though beyond about 20 eV a real band often breaks up into satellites. Levels that DFT puts deeper than 40 eV only keep DFT's energies, and are marked so. A level's make-up is Löwdin's, in the free atoms' orbitals.", "dipole_and_polarisability": "ωB97M-V without its VV10 term, in PySCF, with all electrons in x2c-TZVPPall and diffuse functions. The polarisability is the electronic part alone, from the dipole in small static fields."}, "checks_against_measurements": ["On 13 measured peak cross sections of main-group molecules (etchants, CO2 and halides of Si, Ga, Ge and Sn), BEB on Hartree–Fock's levels is off by a mean of 1.54 Å² (20.6%), and it misses the limits that were set beforehand (20% in values, 50% in their differences, and 85% of those with the right sign). Its mean signed error is -9.8%, and its largest is 3.71 Å². Its differences between related molecules are 38% off, and 10 of the 11 that are clearly not zero have the right sign. On those 13, BEB on G₀W₀'s levels is off by 22.7%, and misses the limits too. On 7 more (alcohols, oxides of nitrogen and C2H2), which are too few to judge, the two are off by 12.5% and 20.6%, or 16.1% and 19.5% with a rough value for SiMe4.", "The rates, and the cross sections away from the peak, aren't checked.", "On 240 measured photoelectron bands up to 20 eV, of 50 small closed-shell molecules with no metal (matched in order), G₀W₀ is off by a mean of 0.24 eV (1.6%) and at most 1.0 eV, which passes the limit of 3% that was set beforehand. On 58 measured first bands of closed shells, many with heavy atoms, G₀W₀ is off by a mean of 0.15 eV (1.3%) and at most 0.5 eV, which passes the limit of 3% that was set beforehand. Radicals' aren't checked.", "On 16 measured polarisabilities (of hydrides, halides, three metallocenes and OsO4), ωB97M-V is off by a mean of 0.31 Å³ (3.6%), which passes the limit of 6% that was set beforehand, as do its trends. Its mean signed error is -2.2%, and its largest is 0.93 Å³. Its differences between related molecules are 11% off, and 23 of the 23 that are clearly not zero have the right sign."], "vertical_ionisation_energy_eV": {"ωB97M-V": 9.66, "PBE0-D3(BJ)": 9.47, "r²SCAN-D4": 9.31, "B2GP-PLYP-D3(BJ)": 9.76, "CCSD(T)": 9.78}, "Hartree–Fock_orbitals_[binding_eV,kinetic_eV,electrons]": [[11.2, 52.8, 2, "moved to the ionisation energy"], [13.0, 36.3, 4], [14.0, 40.1, 2], [14.3, 30.4, 2], [14.4, 36.9, 2], [14.9, 31.3, 2], [15.2, 28.3, 2], [16.3, 30.0, 2], [16.7, 27.5, 2], [17.7, 47.0, 2], [18.1, 38.6, 2], [20.2, 39.2, 2], [23.7, 42.1, 2], [25.7, 34.6, 4], [30.3, 36.5, 2], [37.9, 72.7, 2], [306.2, 435.9, 10], [559.3, 794.5, 2]], "BEB_cross_section_Å²": {"10 eV": 0.0339, "12 eV": 0.247, "15 eV": 0.929, "20 eV": 3.6, "30 eV": 8.09, "50 eV": 12.2, "70 eV": 13.3, "100 eV": 13.3, "200 eV": 10.8, "500 eV": 6.43, "1000 eV": 3.92}, "its_peak": {"eV": 81, "Å²": 13.4}, "BEB_rate_coefficient_for_Maxwellian_electrons_m³_per_s": {"kT = 2 eV": {"value": 1.7e-16, "with_the_methods'_highest_and_lowest_ionisation_energies": [1.6e-16, 2e-16]}, "kT = 3 eV": {"value": 1.6e-15, "with_the_methods'_highest_and_lowest_ionisation_energies": [1.6e-15, 1.8e-15]}, "kT = 5 eV": {"value": 1.3e-14, "with_the_methods'_highest_and_lowest_ionisation_energies": [1.3e-14, 1.3e-14]}, "kT = 10 eV": {"value": 7.8e-14, "with_the_methods'_highest_and_lowest_ionisation_energies": [7.8e-14, 8e-14]}}, "on_G₀W₀'s_levels": {"G₀W₀_levels_[binding_eV,kinetic_eV,electrons,make-up]": [[10.0, 56.6, 2, "62% O 2p, 21% C 2p"], [12.2, 36.7, 4, "72% C 2p, 20% H 1s"], [13.4, 32.9, 2, "54% C 2p, 35% H 1s"], [13.5, 38.8, 4, "48% C 2p, 26% H 1s"], [14.0, 31.2, 2, "56% C 2p, 36% H 1s"], [14.5, 30.6, 2, "58% C 2p, 28% H 1s"], [15.2, 36.8, 2, "50% C 2p, 24% H 1s"], [15.7, 29.1, 2, "67% C 2p, 21% H 1s"], [16.0, 49.0, 2, "38% O 2p, 34% C 2p"], [16.5, 31.3, 2, "64% C 2p"], [18.3, 37.9, 2, "40% C 2p, 27% H 1s"], [21.1, 42.1, 2, "34% C 2p, 33% C 2s"], [22.8, 35.4, 4, "48% C 2s, 32% H 1s"], [26.2, 37.4, 2, "62% C 2s"], [32.3, 73.3, 2, "56% O 2s"], [280.2, 435.5, 10, "99% C 1s", "DFT's"], [522.9, 793.8, 2, "100% O 1s", "DFT's"]], "BEB_cross_section_Å²": {"10 eV": 0.00257, "12 eV": 0.189, "15 eV": 1.25, "20 eV": 4.43, "30 eV": 9.44, "50 eV": 13.8, "70 eV": 14.9, "100 eV": 14.6, "200 eV": 11.8, "500 eV": 6.99, "1000 eV": 4.25}, "its_peak": {"eV": 78, "Å²": 14.9}, "BEB_rate_coefficient_for_Maxwellian_electrons_m³_per_s": {"kT = 2 eV": 1.9e-16, "kT = 3 eV": 2e-15, "kT = 5 eV": 1.5e-14, "kT = 10 eV": 9.2e-14}, "agreement": "Its first level, at 9.97 eV, is 3% above ωB97M-V's vertical ionisation energy. Its peak is 11% above that on Hartree–Fock's levels, and its rate at kT = 3 eV is 19% above theirs."}, "in_ωB97M-V": {"dipole_moment_D": 2.82, "mean_polarisability_Å³": 9.87}, "atoms_in_ωB97X-D3(BJ)_Å": "C 0.000 0.000 0.000; C 0.841 -0.092 1.285; C 1.102 1.295 1.872; C 0.131 -0.999 2.305; C 2.153 -0.771 0.916; O 3.252 -0.298 1.055; H -0.158 -0.994 -0.451; H -0.990 0.426 0.228; H 0.486 0.645 -0.749; H 0.150 1.782 2.137; H 1.725 1.230 2.777; H 1.633 1.935 1.151; H -0.857 -0.583 2.556; H -0.024 -2.014 1.903; H 0.713 -1.083 3.237; H 2.031 -1.798 0.480", "run_times": ["ωB97X-D3(BJ) relaxations of a neutral species, with its vibrations, and its single points in four functionals and with spin–orbit coupling, and its ions at that structure, its Hartree–Fock orbitals and its dipole in small fields, in PySCF (16 atoms): 329 s on 8 vCPUs (AMD EPYC).", "ωB97X-D3(BJ) single points of a neutral and its cation, with the neutral's Hartree–Fock orbitals and G0W0 levels, in PySCF (16 atoms): 60 s on 4 vCPUs (AMD EPYC)."]}